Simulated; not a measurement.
{"formula": "Sr4ScMoO8", "space_group": "P2/m", "property": "dielectric response", "method": {"name": "r²SCAN+U (U = 2.7 eV on Mo) finite displacements for the vibrations and the Born charges, by forces and Berry phases, and HSE06 perturbation theory for the electronic permittivity, at 0 K, in its magnetic order", "program": "dft", "known_error": "In our tests of this method on magnetic insulators in which HSE06 gave a value, most of them with a U, the electronic permittivity was typically 5% from the measured one (12 crystals, whose mean errors reached 10%), and the static one typically 7% (15, many measured at room temperature, whose mean errors reached 21%), but no tested crystal had a moment on a 4d or 5d metal."}, "notes": ["Perturbation theory here doesn't take r²SCAN with spin, so the electronic permittivity is HSE06's, on the same structure.", "The indices and the reflectance, at normal incidence, hold well below the gap and above the vibrations, and the polarisability is by Clausius and Mossotti's relation. A single permittivity is a mean over directions, and the single index and the reflectance follow from the mean electronic permittivity. The principal indices are listed lowest first, and the birefringence is their spread.", "Tensors have x along a and y in the plane of a and b, and a Born tensor is that of the atom at its site's listed position, with a row for each direction of the field. An element's sites are numbered in the structure's order.", "The listed frequencies are harmonic, at Γ and transverse, with each degenerate set given once, and a negative one is imaginary. Stability away from Γ wasn't calculated.", "The remaining notes are on the crystal's structure and ground state.", "The gap in r²SCAN+U may be too narrow, but a U on Mo or W can also open a gap in a crystal that is really a metal.", "r²SCAN+U can choose the wrong magnetic order, or give one to a crystal that really has none.", "A U can give moments to a compound with one d electron that really has none, as it does the metal SrVO₃, and VO₂, whose ions really pair.", "With a U, an order of the d orbitals can distort a crystal far more than it really does."], "caution": "Some of these results are doubtful; see the notes after them.", "values": {"static_permittivity": null, "electronic_permittivity": 4.1, "ionic_permittivity": null, "refractive_index": 2.03, "principal_refractive_indices": [2.01, 2.026, 2.041], "birefringence": 0.031, "reflectance_below_the_gap": 0.115, "electronic_polarisability_Å3_per_formula_unit": 24.5, "static_permittivity_tensor": null, "electronic_permittivity_tensor": [[4.17, 0, -0.01], [0, 4.1, 0], [-0.01, 0, 4.04]], "born_charges_e": [{"site": "Sr1", "mean": 2.41, "tensor": [[2.15, 0, -0.02], [0, 2.41, 0], [-0.02, 0, 2.68]]}, {"site": "Sr2", "mean": 2.53, "tensor": [[2.61, 0, -0.01], [0, 2.2, 0], [-0.01, 0, 2.78]]}, {"site": "Sc", "mean": 4.68, "tensor": [[5.05, 0, -0.01], [0, 5.03, 0], [0.01, 0, 3.95]]}, {"site": "Mo", "mean": 6.4, "tensor": [[6.88, 0, 0.1], [0, 6.85, 0], [0.03, 0, 5.46]]}, {"site": "O1", "mean": -2.58, "tensor": [[-2.24, 0, 0], [0, -2.17, 0], [0, 0, -3.32]]}, {"site": "O2", "mean": -2.44, "tensor": [[-1.67, 0, 0.06], [0, -1.84, 0], [0.02, 0, -3.82]]}, {"site": "O3", "mean": -2.73, "tensor": [[-3.41, -1.49, -0.03], [-1.49, -3.27, 0.05], [0, 0.03, -1.51]]}], "infrared_active_frequencies_cm-1": [64, 84, 112, 121, 135, 172, 178, 187, 199, 252, 263, 269, 277, 293, 360, 412, 421, 458, 470, 618, 630], "permittivity_that_each_adds": null, "other_optical_frequencies_cm-1": [-324, -81, -26, 67, 92, 100, 128, 159, 181, 186, 222, 230, 326, 367, 425, 493, 559, 853], "highest_polar_longitudinal_frequency_cm-1": 781}, "structure": {"cell": {"a": 5.594, "b": 5.672, "c": 6.946, "beta": 113.46}, "sites": [["Sr", "2m", 0.3542, 0, 0.7046], ["Sr", "2n", 0.1491, 0.5, 0.2939], ["Sc", "1a", 0, 0, 0], ["Mo", "1e", 0.5, 0.5, 0], ["O", "2m", 0.1695, 0, 0.3297], ["O", "2n", 0.3419, 0.5, 0.6805], ["O", "4o", 0.2574, 0.2566, 0.9963]], "relaxed_in": "r²SCAN+U (U = 2.7 eV on Mo)", "starting_structure": "a guess, made by putting other elements into another crystal's structure, and relaxing or resizing it with learned potentials"}, "ground_state": {"method": "r²SCAN+U", "program": "dft", "energy_above_hull_meV_per_atom": 7, "magnetic_order": "antiferromagnetic", "kind_of_order_is_decided_in_this_method": false}, "notes_on_the_results": {"notes": ["Those differ slightly, which adds to the error of any difference between the runs, and can by itself fail a check.", "The static permittivity is too unsure to count as a result. A vibration at Γ is imaginary, at 324i cm⁻¹, so in r²SCAN+U the crystal would distort, unless zero-point motion or heat holds it. The ions' response holds only at a minimum. Moving the atoms along the vibration at 324i cm⁻¹ would lower the space group to P-1. As calculated, the static permittivity would be 58.9 along b, and from 15.1 to 40.3 in the plane of a and c, with a mean of 38.1.", "The lowest optical vibration's kinetic energy is 100% O, and the highest one's 100% O.", "By site, the lowest vibration's kinetic energy is 100% O3.", "Where the gap without exact exchange is narrow or closed, as it is here, HSE06's electronic permittivity can be far off.", "The structure's symmetry forbids piezoelectricity.", "For comparison, the crystal was relaxed again and calculated wholly in PBEsol, with a U of 4.38 eV on Mo. Its volume there is 1.0% smaller. Its gap on the k-mesh is then 0.93 eV. That gives a mean electronic permittivity of 4.69 and no firm static one, with the lowest vibration at 110i cm⁻¹. That relaxation, and any run in PBEsol with phonons or Berry phases, count in this record's times, but not in its values.", "The remaining notes are on the crystal's structure and ground state.", "The crystal's structure is within 0.1 Å of space group Cmmm.", "The crystal's relaxation began in space group Cmmm with 14 atoms in the primitive cell, and didn't keep that symmetry.", "The magnetic order is undecided, since the lowest states are too close to rank with confidence.", "The gap depends on the order: in r²SCAN+U and on the same k-points, another state, with a net moment of 1.0 μB per formula unit, has a gap that is 0.11 eV narrower."]}, "run_times": {"this_property": ["r²SCAN+U finite-difference Γ-point phonons with their ground state (28 atoms, 100 k-points, spin-polarised): 15 min on 16 vCPUs (AMD EPYC).", "r²SCAN+U single point with Berry-phase polarisation, 27 runs (28 atoms, 147 k-points, spin-polarised): 22 s to 3.5 min each on 16 vCPUs (AMD EPYC), summing to 49 min.", "HSE06 single point (28 atoms, 18 k-points, spin-polarised): 5.8 min on 16 vCPUs (AMD EPYC).", "HSE06 DFPT permittivity and Born charges with their ground state (28 atoms, 18 k-points, further k-points of its own for the field's response, spin-polarised): 14 min on 32 vCPUs (AMD EPYC).", "PBEsol+U single point, 2 runs (28 atoms, 24 k-points, spin-polarised): 23 to 28 s each on 4 vCPUs (AMD EPYC).", "PBEsol+U search for the lowest filling of the orbitals (28 atoms, 8 k-points, spin-polarised, light settings): 1.9 min on 4 vCPUs (AMD EPYC).", "PBEsol+U relaxation, 2 runs (28 atoms, spin-polarised): 97 s (100 k-points, 22 steps) and 1.7 min (48 k-points, 27 steps) on 16 vCPUs (AMD EPYC).", "PBEsol+U single point (28 atoms, 128 k-points, spin-polarised): 62 s on 16 vCPUs (AMD EPYC).", "PBEsol+U single point with band energies, 2 runs (28 atoms, 100 k-points, spin-polarised): 21 s (bands at 25 k-points) and 44 s (bands at 126 k-points) on 16 vCPUs (AMD EPYC).", "PBEsol+U DFPT Γ-point phonons, permittivity and Born charges with their ground state (28 atoms, 60 k-points, 240-point k-mesh for the field's response in a reduced basis, spin-polarised): 89 min on 16 vCPUs (AMD EPYC).", "Together these used 52 vCPU-hours."]}}